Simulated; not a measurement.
{"property": "binding of a point defect to a dislocation", "host": "Si", "host_structure": "diamond-cubic", "dislocation": "30° Shockley partial", "burgers_vector": "1/6⟨112⟩, 2.22 Å long", "line": "⟨110⟩", "glide_plane": "{111}", "form": "glide set, with its core atoms paired along the line", "defect": "Cd in place of Si", "series": ["Substitutes for Si, and its vacancy, at the 30° Shockley partial in Si, by defect", "Cd in place of Si at the dislocations of Si, by dislocation", "Substitutional Cd at the 30° Shockley partial in diamond-cubic elements, by host"], "definition": "The defect's energy in the perfect crystal less that at its best place found at the core, each over the same cell without it, so that a positive value means attraction. The defect is defined by the atoms added and removed, and may take any shape. The main value has the Fermi level at the middle of each method's own gap, and on each side the charge that HSE06 makes stable there, among those found. The cores' own bands keep their filling.", "cell": "A periodic cell of 576 atoms, 15.4 Å long along the line, has two straight dislocations of opposite sign, joined by a ribbon of intrinsic stacking fault. Each lies 18 Å from the nearest other, and the cell was strained to cancel its mean stress, except along the line. One dislocation takes the defect.", "method": "Plane-wave PAW DFT in our DFT code, at 0 K, with no vibrations or spin–orbit coupling. Every run has a cutoff of 330 eV (the middle of its fade, and below the program's default for many elements) and Gaussian smearing of 0.01 eV. r²SCAN relaxed the structures, at its own lattice. The values in HSE06 and a dielectric-dependent r²SCAN hybrid (8.5% exact exchange, which is 1/ε∞ in r²SCAN) are single points on those. Each supercell's energy follows our DFT code's search for lower electronic states, magnetic ones included. The reference is a perfect supercell of 576 atoms with the same length along the line. Forces are under 0.02 eV/Å, at the k-point (¼, ¼, ¼). Charged cells have Kumagai and Oba's correction, with r²SCAN's static permittivity (a mean of 11.7), and the two cells are aligned by the potential at the atoms farthest from the cores. A charge counts only where our own test finds its carriers bound to the defect, and not spread through the cell or along a core. A carrier that only a hybrid's own relaxation would trap is missed.", "search": "At the core the learned potential PET-MAD made 79 relaxations, from unlike sites and from random leaps. At each charge of the main search another learned potential relaxed 59 starts. DFT relaxed 17 structures: the lowest of those and some sites picked for their strain or bonding, and at other charges its own lowest and some with a bond opened. The perfect crystal was searched likewise, with 8 in DFT.", "known_errors": "This kind of calculation missed its small check against measurements. In Si, r²SCAN binds neutral O 44% and neutral B 90% more strongly than measured, and neutral Au 53% more weakly, though measurements average over sites. A weaker check of sites, mostly against images of nitride alloys, passed with 9 of 10: in eight cases in GaN, AlN and diamond (four from one experiment) r²SCAN puts the solute on the observed side of the core, as its size alone would, and in GaN it picks the dislocation that gathers more Al, but not the one that gathers more Mg. Binding energies in other hosts, and the charge levels, are unchecked. In 15 repeats, a cell with 1.8 times the atoms changed r²SCAN's binding by 0.025 eV (3%) on average, and by up to 0.08 eV (20%) for a charged dopant in GaAs. In 5, a longer line changed it by 0.016 eV (1%) on average. In 29 random cases, two searches from different seeds, one twice as wide and neither with exchanges of atoms, gave main values within 0.05 eV in 25. For a vacancy and an interstitial in SiC they differed by 0.6 and 0.7 eV (19 and 66%). In 6 cases the energy at some charge differed by over 0.1 eV, so the other charges and the levels are less sure. On 67 bindings in 14 semiconductors, r²SCAN in VASP differed by 0.024 eV (2%) on average, and at most by 0.18 eV (43%), for Cu in InP. That leaves out five in which VASP ended in another spin state, and those in which it gave no value. In 58 tests of r²SCAN, PBEsol and RPBE on small cells, these settings gave forces within 0.5% of those at 600 eV with the default cores.", "charge": {"at_the_core": 0, "in_the_perfect_crystal": -1}, "binding_energy_eV": {"r²SCAN": 1.16, "HSE06": 1.19, "dielectric-dependent r²SCAN hybrid": 1.16}, "agreement": "All find attraction. They span 0.03 eV, or 3% of their mean size.", "by_charge": {"+2": {"r²SCAN at the core": "leaves holes in a band", "r²SCAN in the perfect crystal": "4 Si at 2.52–2.56 Å, 0.0 μB, and metastable, as freeing carriers to a band gains 0.17 eV"}, "+1": {"r²SCAN at the core": "leaves holes in a band", "r²SCAN in the perfect crystal": "4 Si at 2.55–2.56 Å, 3.0 μB"}, "0": {"r²SCAN at the core": "4 Si at 2.52–2.59 Å, 0.0 μB", "r²SCAN in the perfect crystal": "4 Si at 2.49–2.58 Å, 2.0 μB", "binding_eV": {"r²SCAN": 1.24, "HSE06": 1.3}}, "−1": {"r²SCAN at the core": "4 Si at 2.51–2.57 Å, 1.0 μB", "r²SCAN in the perfect crystal": "4 Si at 2.48–2.59 Å, 1.0 μB", "binding_eV": {"r²SCAN": 0.95, "HSE06": 0.98}}, "−2": {"r²SCAN at the core": "4 Si at 2.51–2.56 Å, 0.0 μB, but not stable while the clean core is neutral, so the core itself may hold these carriers", "r²SCAN in the perfect crystal": "4 Si at 2.47–2.48 Å, 0.0 μB"}}, "charge_levels": {"about": "Transitions between the charges that count, in eV above the perfect crystal's valence edge, so with no shallow, hydrogen-like ones. HSE06 has only the charges that r²SCAN makes stable, or nearly so, in or near its gap, at the core or in the crystal. The core's are given only within the window in which the clean core stays neutral, as judged by the clean array's bands and by opening a bond to trap two carriers.", "r²SCAN": {"crystal's_gap": 0.77, "in_the_perfect_crystal": {"+1/0": 0.07, "0/−1": 0.3, "−1/−2": 0.63}, "window": [0.14, 0.73], "at_the_core": {"0/−1": 0.59}, "binding_eV_with_the_Fermi_level_at_the_window's_ends": [1.24, 0.85]}, "HSE06": {"crystal's_gap": 1.15, "in_the_perfect_crystal": {"+1/0": 0.2, "0/−1": 0.47, "−1/−2": 0.83}, "window": [0.16, 1.11], "at_the_core": {"0/−1": 0.79}, "binding_eV_with_the_Fermi_level_at_the_window's_ends": [1.25, 0.7]}}, "by_place": {"about": "r²SCAN's binding at each unlike place that it relaxed, with the charge 0 there and in the perfect crystal.", "columns": ["x from the core's middle (Å)", "y", "the clean site's volume (% over the crystal's)", "nearest atoms", "binding (eV)"], "rows": [[2.0, -0.2, 8.2, "4 Si at 2.52–2.59 Å, with 0 μB, for 2 in the crystal", 1.24], [-1.8, -0.1, 8.3, "4 Si at 2.52–2.57 Å, with 0 μB, for 2 in the crystal", 1.06], [-0.4, -3.2, 3.7, "4 Si at 2.53–2.62 Å, with 0 μB, for 2 in the crystal", 0.81], [0.0, 0.8, 1.1, "4 Si at 2.50–2.65 Å, with 0 μB, for 2 in the crystal", 0.59], [-1.1, 3.9, -5.0, "4 Si at 2.48–2.58 Å, with 0 μB, for 2 in the crystal", 0.05], [-9.5, -8.8, 0.1, "4 Si at 2.51–2.53 Å, with 0 μB, for 2 in the crystal", 0.01, "between the dislocations"]]}, "structures_in_r²SCAN": {"about": "Of the main states. Atoms are given in Å from the guest, with z along the line, and at the core y normal to {111}. The crystal's nearest neighbours are 2.36 Å apart. A Löwdin charge depends on its basis, and suits only a comparison of the two places.", "clean_core": {"period_ang": 7.7, "in_7.70_ang_of_line": {"rings_of_3_4_5_or_7_atoms": {"5": 3}, "atoms_without_their_four_usual_neighbours": {}}, "shortest_and_longest_bonds_ang": {"Si–Si": [2.31, 2.46]}, "least_and_greatest_bond_angle_deg": [90, 126]}, "at_the_core": {"ang_from_the_core's_middle": 2.0, "side": "level with its middle", "clean_site's_Voronoi_volume_percent_over_the_crystal's": 8.2, "clean_site's_neighbours": {"Si": 4}, "electron's_potential_energy_at_the_clean_site_over_the_far_atoms'_eV": -0.14, "nearest_atoms": "4 Si at 2.52–2.59 Å", "ang_off_its_site": 0.05, "host_atoms_that_moved_over_0.3_bonds": 0, "Lowdin_charge_e": 1.26, "moment_added_to_the_cell_muB": 0.0, "atoms": ["Cd 0.00 0.00 0.00", "Si -0.33 -2.43 -0.58", "Si 1.31 0.79 -2.00", "Si -1.97 0.99 1.28", "Si 1.28 0.99 2.02", "Si 0.88 -3.08 1.41", "Si -1.88 3.22 0.46", "Si 3.39 0.02 1.75", "Si 0.15 0.04 3.83", "Si 1.38 3.16 -1.76", "Si 0.22 -0.02 -3.93", "Si 0.32 3.99 0.20", "Si 3.46 -0.01 -2.09", "Si -3.99 0.01 0.75", "Si -0.20 -2.29 3.37", "Si 0.91 -3.18 -2.41", "Si -2.56 -3.12 -0.83", "Si 1.41 3.30 2.14", "Si 3.15 -2.34 1.53"]}, "in_the_perfect_crystal": {"nearest_atoms": "4 Si at 2.48–2.59 Å", "ang_off_its_site": 0.07, "host_atoms_that_moved_over_0.3_bonds": 0, "Lowdin_charge_e": 1.28, "moment_added_to_the_cell_muB": 1.0, "guest's_Hirshfeld_moment_muB": 0.14, "charge_correction_eV": 0.06, "atoms": ["Cd 0.00 0.00 0.00", "Si -2.32 -0.88 -0.10", "Si 0.07 2.48 -0.10", "Si 1.26 -0.88 1.95", "Si 1.24 -0.86 -2.11", "Si 0.07 -0.04 3.79", "Si -1.06 3.14 1.84", "Si -3.32 -0.05 1.85", "Si -3.35 -0.04 -1.99", "Si -2.24 -3.20 -0.05", "Si 0.03 -0.01 -3.91", "Si -1.08 3.18 -2.00", "Si 2.28 3.18 -0.06", "Si 1.18 -3.20 1.92", "Si 3.41 -0.04 1.91", "Si 1.15 -3.19 -1.97", "Si 3.40 -0.02 -1.98"]}}, "run_times": ["r²SCAN relaxation of the host alone in the dipole's cell, with a search for lower electronic states, in our DFT code (576 atoms): 293 s on 32 vCPUs (AMD EPYC).", "a search of a defect's sites and shapes, with the learned potential PET-MAD, 2 runs (576 atoms): 211 to 260 s each on 16 vCPUs (AMD EPYC).", "r²SCAN relaxation of the defect in the dipole's cell, with a search for lower electronic states, in our DFT code, 17 runs (576 atoms): 30 to 89 s each on one H100.", "relaxations with a learned potential, and not DFT, 10 runs (576 atoms): 3 to 14 s each on one shared H100.", "HSE06 single point of the defect in the dipole's cell, with a search for lower electronic states, in our DFT code, 3 runs (576 atoms): 47 to 55 s each on one H100.", "HSE06 single point of the host alone in the dipole's cell, with a search for lower electronic states, in our DFT code (576 atoms): 46 s on one H100.", "r²SCAN relaxation of carriers that the clean core traps, in the dipole's cell, with a search for lower electronic states, in our DFT code, 2 runs (576 atoms): 335 to 360 s each on 32 vCPUs (AMD EPYC).", "dielectric-dependent r²SCAN hybrid single point of the defect in the dipole's cell, with a search for lower electronic states, in our DFT code (576 atoms): 63 s on one H100.", "dielectric-dependent r²SCAN hybrid single point of the host alone in the dipole's cell, with a search for lower electronic states, in our DFT code (576 atoms): 57 s on one H200.", "r²SCAN relaxation of the host alone in the perfect supercell, with a search for lower electronic states, in our DFT code (576 atoms): 321 s on 32 vCPUs (AMD EPYC).", "r²SCAN relaxation of the defect in the perfect supercell, with a search for lower electronic states, in our DFT code, 8 runs (576 atoms): 26 to 270 s each on one H100.", "HSE06 single point of the defect in the perfect supercell, with a search for lower electronic states, in our DFT code, 5 runs (576 atoms): 49 to 373 s each on one H100.", "HSE06 single point of the host alone in the perfect supercell, with a search for lower electronic states, in our DFT code (576 atoms): 47 s on one H100.", "dielectric-dependent r²SCAN hybrid single point of the defect in the perfect supercell, with a search for lower electronic states, in our DFT code (576 atoms): 69 s on one H100.", "dielectric-dependent r²SCAN hybrid single point of the host alone in the perfect supercell, with a search for lower electronic states, in our DFT code (576 atoms): 56 s on one H200."]}